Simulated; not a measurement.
{"formula": "TiH", "space_group": "P4_2/mmc", "property": "Bader charges", "method": {"name": "r²SCAN, with Bader's analysis of the density", "program": "our DFT code", "known_error": "In our tests on over 100 crystals, our DFT code's and VASP's mean charges of an element differed by 0.01 e in the median, and by about 0.3 e at most, in perchlorates, where our DFT code's match a calculation with all the electrons."}, "notes": ["A Bader charge is not an oxidation state: in a salt it's usually smaller, and in an alloy it also counts how the atoms share the space.", "Our own script averages the atoms' charges, and gives any maximum of the density on a bond between two like atoms of a non-metal or metalloid to those atoms.", "Electrons between the atoms, as in an electride, count as an atom's unless the density has a maximum there."], "values": {"mean_charges_e": {"Ti": 0.9, "H": -0.88}, "mean_basin_volumes_Å3": {"Ti": 13.5, "H": 6.2}}, "structure": {"cell": {"a": 2.947, "c": 4.559}, "sites": [["Ti", "2c", 0, 0.5, 0], ["H", "2e", 0, 0, 0.25]], "relaxed_in": "r²SCAN", "starting_structure": "a calculated one from the Materials Project"}, "ground_state": {"method": "r²SCAN", "program": "our DFT code", "energy_above_hull_meV_per_atom": 0, "magnetic_order": "none"}, "run_times": {"this_property": ["Our DFT code, r²SCAN single point with Bader charges (4 atoms, 5,120 k-points): 9 s on 4 vCPUs (AMD EPYC)."]}}